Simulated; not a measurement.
{"series": "A molecule parts over two of the surface's atoms (the etchant: HF; the proton's relay: none; the surface: bare rutile TiO₂(110); the atoms to which its halves are drawn: Ti and O; the earlier steps' gas: HF)", "what_changes": "the number of earlier steps on that atom", "about": "These values are gathered from the members' own records, and the series may have further members that aren't given here. A pair of members is compared in the methods that have both. The methods disagree on it if two put it in opposite orders, each by more than any stated margin, and it's otherwise too close to tell if one is within that margin. Signs are counted likewise. A percentage is null where the mean size is within the margin. Agreement between methods doesn't show that they're right.", "quantities": [{"quantity": "the largest rise on the whole way from the reactants to the products, any desorption included, in eV", "methods_and_checks": ["Plane-wave PAW DFT on slabs in the DFT code, with no zero-point terms. A learned potential proposed the structures, r²SCAN+rVV10 converged them, and any other method is a single point on those. This sort of step hasn't been checked against measurements. Where 17 saddles from the same search were set against experiments, mostly for small molecules on silicon and metals, r²SCAN+rVV10's energy from the gas was off by 0.38 eV on average (70% of their mean size), and too low in 16. RPBE has no dispersion term, so can put a state that dispersion binds, as it does a large adsorbed molecule, far too high. The methods' agreement is therefore also counted without it."], "members": [{"member": "0", "note": "No saddle was found. Its own record lists a doubt.", "r²SCAN+rVV10": 0.0}, {"member": "1", "note": "Its own record lists a doubt.", "r²SCAN+rVV10": 0.91, "HSE06-D3(BJ)": 0.92, "rev-vdW-DF2": 0.8, "RPBE": 0.51, "ωB97M-V": 0.94}]}, {"quantity": "the reaction energy, in eV", "methods_and_checks": ["Plane-wave PAW DFT on slabs in the DFT code, with no zero-point terms. A learned potential proposed the structures, r²SCAN+rVV10 converged them, and any other method is a single point on those. This sort of step hasn't been checked against measurements. Where 17 saddles from the same search were set against experiments, mostly for small molecules on silicon and metals, r²SCAN+rVV10's energy from the gas was off by 0.38 eV on average (70% of their mean size), and too low in 16. RPBE has no dispersion term, so can put a state that dispersion binds, as it does a large adsorbed molecule, far too high. The methods' agreement is therefore also counted without it."], "members": [{"member": "0", "note": "Its own record lists a doubt. Its path ends as F (on 1 Ti) + H (on 1 O).", "r²SCAN+rVV10": -1.71, "HSE06-D3(BJ)": -1.64, "rev-vdW-DF2": -1.48, "RPBE": -1.01, "ωB97M-V": -1.75}, {"member": "1", "note": "Its own record lists a doubt. Its path ends as *TiF–F + H (on 1 O).", "r²SCAN+rVV10": -0.41, "HSE06-D3(BJ)": -0.18, "rev-vdW-DF2": -0.33, "RPBE": -0.05, "ωB97M-V": -0.23}], "agreement": {"margin": 0.03, "all methods but RPBE": {"on_each_member's_sign": {"agree": 2, "disagree": 0}, "on_each_pair's_order": {"agree": 1, "disagree": 0}}, "all methods": {"on_each_member's_sign": {"agree": 2, "disagree": 0}, "on_each_pair's_order": {"agree": 1, "disagree": 0}}, "HSE06-D3(BJ) against r²SCAN+rVV10": {"on_each_member's_sign": {"agree": 2, "disagree": 0}, "on_each_pair's_order": {"agree": 1, "disagree": 0}, "mean_difference": 0.15, "mean_absolute_difference_as_percent_of_the_mean_size": 14.2, "mean_absolute_difference_in_changes_between_members_as_percent_of_their_mean_size": 12.3}, "rev-vdW-DF2 against r²SCAN+rVV10": {"on_each_member's_sign": {"agree": 2, "disagree": 0}, "on_each_pair's_order": {"agree": 1, "disagree": 0}, "mean_difference": 0.155, "mean_absolute_difference_as_percent_of_the_mean_size": 14.6, "mean_absolute_difference_in_changes_between_members_as_percent_of_their_mean_size": 11.5}, "ωB97M-V against r²SCAN+rVV10": {"on_each_member's_sign": {"agree": 2, "disagree": 0}, "on_each_pair's_order": {"agree": 1, "disagree": 0}, "mean_difference": 0.07, "mean_absolute_difference_as_percent_of_the_mean_size": 10.4, "mean_absolute_difference_in_changes_between_members_as_percent_of_their_mean_size": 16.9}, "RPBE against r²SCAN+rVV10": {"on_each_member's_sign": {"agree": 2, "disagree": 0}, "on_each_pair's_order": {"agree": 1, "disagree": 0}, "mean_difference": 0.53, "mean_absolute_difference_as_percent_of_the_mean_size": 50.0, "mean_absolute_difference_in_changes_between_members_as_percent_of_their_mean_size": 26.2}}}]}